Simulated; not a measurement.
{"property": "core-level binding energies and their shifts (XPS)", "surface": "bare NiSi(010), in the setting Pnma, whose b is the shortest axis", "species": "SiMe3F (fluorotrimethylsilane), after a reaction on the surface. It is split into C3H9Si (bonded to the surface's Si) and F (bonded to the surface's Si). Within the adsorbate 1 Si–F bond opened.", "structure_from": "r²SCAN+rVV10 in our DFT code relaxed it, after a search with a learned potential. That search was for the whole adsorbate and met this product on the way, so other products may lie lower, and the barrier to it wasn't calculated. In that functional it lies at -1.58 eV from the clean slab and the free adsorbate.", "series": ["Core levels of the products of the adsorption of trimethylsilyl compounds, Me3SiX, on bare NiSi(010), in the setting Pnma, whose b is the shortest axis, changing the group X", "Core levels of the products of the adsorption of SiMe3F on bare silicides and aluminides, changing the compound"], "slab": "The slab was cut from the bulk crystal, with 5 atomic layers. The lowest 2 are held at the bulk's places. Here its cell has 40 Ni, 41 Si, 3 C, 9 H and F in all, on 1.13 nm², which makes 0.89 of the added species per nm². This five-layer slab takes a (1×2) distortion of up to 0.5 Å, which is calculated and not a measured one, and an adsorbate can change it. The clean face is metastable, as a rearranged form of a slab of 80 atoms lies about 0.1 eV lower in r²SCAN+rVV10.", "definition": "A binding energy is the energy that takes one electron out of that atom's core shell, with the other electrons relaxed and the nuclei held, as in the main line of an X-ray photoelectron spectrum (XPS). It counts from the Fermi level. For a shift from a gas, the clean face's work function is added. A shift is this line less the other, so that a positive one is a higher binding energy. Its initial-state part is the change in the depth of the shell's Kohn–Sham level without a hole, and its final-state part is the rest, which is negative where the hole is better screened. Satellites, multiplets and vibrations are left out.", "method": "Plane-wave PAW DFT in VASP 6.6.1, in r²SCAN, RPBE and PBEsol, all on that one structure, with a cutoff of 450 eV, real-space projectors, Gaussian smearing of 0.15 eV, a shifted 3×3 mesh, and the Coulomb kernel cut off across the vacuum. The PAW files are Ni, Si_GW, C, H and F. Each energy is the difference of two self-consistent total energies, with and without the hole (ΔSCF). The hole is spherical and has no spin, and the rest of the core is frozen. The runs have no spin. The electron goes to the Fermi level. Our own classical correction, for a charge and its mirror image with the calculated dipole, takes out the repulsion of the hole's periodic images. Charges are Bader's, from critic2, and count the hole's own. They're only a rough guide to a shift, since a hole makes its atom's basin swell, and the border between two atoms of one element moves easily. So a species' gain of Bader electrons overstates what the hole draws from the slab, most of all where its atom is bonded to the surface. A bond here is a distance within about 0.4 Å of the sum of two covalent radii. For H that is 0.3 Å, so a line's fragment may be named without an H that bridges to the surface.", "scale": "The calculation gives only differences, so each functional is made to match one measured line of each element, which no shift depends on: Si 2p3/2 at 107.1 eV in SiH4 gas (our estimate from the 107.3 eV that Ozaki et al., 2016 give for Si 2p, which we take for the doublet's centre); F 1s at 694.31 eV in HF gas (as given by Beach, 1985); C 1s at 290.84 eV in CH4 gas (as given by Wang and Chong, 2025); Ni 2p3/2 at 852.8 eV from the Fermi level in NiAl (as given by Hsu et al., 1988).", "known_errors": "Our lab check was on faces of metals, clean and with atoms or small molecules. r²SCAN missed 19 measured shifts of the substrate's own top atoms by 0.07 eV on average, or 20% of their mean size (RPBE by 0.06 eV and PBEsol by 0.06 eV), and by 0.1 at most, and had the right sign in 15 of the 15 of 0.2 eV or more. It missed 34 binding energies by 0.20 eV on average, or 0.05% (RPBE by 0.26 eV and PBEsol by 0.27 eV), and by 0.7 at most. In a change of those from one species or surface to another it missed by 0.29 eV, or 23% of the changes' mean size. That met our own marks. It had no case like this one, with such a species on this sort of substrate, so these values' errors may be larger. The scale of Ni is set in a metallic crystal, and carries over to other materials less well. On such scales r²SCAN's binding energies of gases were off from measurements by -0.1 to +0.1 eV for Sn, -1.2 to -0.3 eV for Ti, -1.1 to -0.3 eV for Cr, +0.3 to +0.4 eV for Fe and +0.2 to +0.9 eV for Co (at most 0.3%), and no other element was tested. A distance between such a line and another element's has that error too, and shifts between like compounds should be surer. On the molecules by which we chose the PAW files, r²SCAN's shifts differed on average from those of all-electron PySCF, whose whole core relaxes, by 0.18 eV for Si (7%; 6 molecules; 0.11 eV in the final-state part alone), 0.03 eV for F (3%; 8 molecules; 0.01 eV in the final-state part alone), 0.05 eV for C (1%; 10 molecules; 0.03 eV in the final-state part alone) and 0.08 eV for Ni (8%; 3 molecules; 0.23 eV in the final-state part alone). In tests on Al, Cu or Ru, a line moved by 0.02 eV on average and 0.07 at most with the holes twice as far apart, at the same coverage (6 holes, in PBEsol); by 0.01 eV on average and 0.02 at most with a finer k-mesh (6 holes, in PBEsol); by 0.04 eV on average and 0.14 at most with a cutoff of 600 eV and exact projectors (6 holes, in r²SCAN). At the top of a tall species the holes' distance moved one by 0.11 eV. No thicker slab of a metal was tested. No shift of a surface species from a free molecule was checked against measurements, and such a one also has the error of the face's vacuum level. The lines are for this coverage, and include the field of the species in the other cells. In three PBEsol tests outside metals, a quarter of the coverage moved a line by 0.14 to 0.37 eV, or 14 to 27% of the species' change to the vacuum level. A line also depends on its structure: bonds 0.02 Å shorter moved one molecule's Hf 4f by 0.22 eV.", "substrate": {"about": "Its own lines are of a hole in a supercell of 96 atoms of the bulk crystal, at the slab's calculated lattice. The scales' crystals have lattices of their own, so even a pure metal's line can differ a little from the one that sets its scale.", "binding_energy_eV": {"Ni 2p3/2": {"r²SCAN": 853.74, "RPBE": 853.68, "PBEsol": 853.66}, "Si 2p3/2": {"r²SCAN": 99.57, "RPBE": 99.68, "PBEsol": 99.77}}, "clean_face's_work_function_eV": {"r²SCAN": 4.72, "RPBE": 4.54, "PBEsol": 4.73}, "work_function_with_the_species_in_r²SCAN_eV": 4.48}, "lines": [{"line": "Si 2p3/2", "atom": "Si1", "which_is": "Si in C3H9Si, bonded to 3 C, and to Si of the surface", "atoms_like_it_with_itself": 1, "bond_lengths_ang": {"C": [1.87, 1.87, 1.88], "surface Si": [2.37]}, "height_over_the_clean_face's_outermost_heavy_atom_ang": 2.5, "binding_energy_eV": {"r²SCAN": 99.45, "RPBE": 99.5, "PBEsol": 99.52}, "shifts": [{"from": "the substrate's own line", "eV": {"r²SCAN": -0.12, "RPBE": -0.17, "PBEsol": -0.25}, "initial-state_part_in_r²SCAN_eV": -1.21, "final-state_part_in_r²SCAN_eV": 1.09}, {"from": "free SiMe3F's Si bonded to F and 3 C", "eV": {"r²SCAN": -2.88, "RPBE": -2.91, "PBEsol": -2.77}, "initial-state_part_in_r²SCAN_eV": -0.11, "final-state_part_in_r²SCAN_eV": -2.77}], "in_r²SCAN": {"bader_charge_without_and_with_the_hole_e": [2.32, 1.03], "species'_gain_of_bader_electrons_with_the_hole": 1.14, "correction_for_the_hole's_images_already_included_eV": -0.06}}, {"line": "F 1s", "atom": "F2", "which_is": "F, bonded to Si of the surface", "atoms_like_it_with_itself": 1, "bond_lengths_ang": {"surface Si": [1.62]}, "height_over_the_clean_face's_outermost_heavy_atom_ang": 1.5, "binding_energy_eV": {"r²SCAN": 685.15, "RPBE": 685.07, "PBEsol": 685.15}, "shifts": [{"from": "free SiMe3F's F bonded to Si", "eV": {"r²SCAN": -1.99, "RPBE": -2.12, "PBEsol": -1.96}, "initial-state_part_in_r²SCAN_eV": 0.96, "final-state_part_in_r²SCAN_eV": -2.95}], "in_r²SCAN": {"bader_charge_without_and_with_the_hole_e": [-0.88, -0.09], "species'_gain_of_bader_electrons_with_the_hole": 0.35, "correction_for_the_hole's_images_already_included_eV": -0.01}}, {"line": "C 1s", "atom": "C3", "which_is": "C in C3H9Si, bonded to 3 H and Si", "atoms_like_it_with_itself": 3, "bond_lengths_ang": {"H": [1.09, 1.09, 1.1], "Si": [1.87]}, "height_over_the_clean_face's_outermost_heavy_atom_ang": 3.0, "binding_energy_eV": {"r²SCAN": 283.62, "RPBE": 283.69, "PBEsol": 283.65}, "shifts": [{"from": "free SiMe3F's C bonded to 3 H and Si", "eV": {"r²SCAN": -1.79, "RPBE": -1.87, "PBEsol": -1.8}, "initial-state_part_in_r²SCAN_eV": 0.33, "final-state_part_in_r²SCAN_eV": -2.12}], "in_r²SCAN": {"bader_charge_without_and_with_the_hole_e": [-0.69, -1.44], "species'_gain_of_bader_electrons_with_the_hole": 0.74, "range_of_the_like_atoms'_initial-state_shifts_from_this_one_eV": [-0.07, 0.09], "correction_for_the_hole's_images_already_included_eV": -0.11}}, {"line": "Si 2p3/2", "atom": "Si4", "which_is": "surface Si bonded to 4 Ni and Si, and to Si of the species", "atoms_like_it_with_itself": 1, "bond_lengths_ang": {"Ni": [2.29, 2.41, 2.41, 2.47], "Si": [2.48], "species Si": [2.37]}, "height_over_the_clean_face's_outermost_heavy_atom_ang": 0.2, "binding_energy_eV": {"r²SCAN": 98.89, "RPBE": 99.02, "PBEsol": 99.14}, "shifts": [{"from": "the substrate's own line", "eV": {"r²SCAN": -0.68, "RPBE": -0.65, "PBEsol": -0.62}, "initial-state_part_in_r²SCAN_eV": -0.68, "final-state_part_in_r²SCAN_eV": 0.0}], "in_r²SCAN": {"bader_charge_without_and_with_the_hole_e": [0.04, -0.83], "correction_for_the_hole's_images_already_included_eV": 0.0}}, {"line": "Si 2p3/2", "atom": "Si5", "which_is": "surface Si bonded to 4 Ni and Si, and to F of the species", "atoms_like_it_with_itself": 1, "bond_lengths_ang": {"Ni": [2.26, 2.37, 2.41, 2.44], "Si": [2.47], "species F": [1.62]}, "height_over_the_clean_face's_outermost_heavy_atom_ang": 0.1, "binding_energy_eV": {"r²SCAN": 100.07, "RPBE": 100.12, "PBEsol": 100.2}, "shifts": [{"from": "the substrate's own line", "eV": {"r²SCAN": 0.5, "RPBE": 0.44, "PBEsol": 0.44}, "initial-state_part_in_r²SCAN_eV": 0.23, "final-state_part_in_r²SCAN_eV": 0.27}], "in_r²SCAN": {"bader_charge_without_and_with_the_hole_e": [1.04, 0.38], "correction_for_the_hole's_images_already_included_eV": 0.0}}], "agreement_of_the_functionals": {"shifts_whose_sign_they_agree_on": 6, "shifts_whose_sign_they_disagree_on": 0, "their_mean_span": "0.10 eV, or 8% of the shifts' mean size"}, "clean_face's_top_atoms'_binding_energies_in_r²SCAN_eV": ["Si bonded to 4 Ni and Si, 0.0 Å deep: 98.99", "Si bonded to 5 Ni, 0.0 Å deep: 99.49", "Si bonded to 6 Ni and Si, 1.7 Å deep: 99.35"], "structure": {"about": "In Å, with z along the outward normal. The atoms with lines are numbered, and the rest of the species and the slab's nearest atoms follow.", "cell_ang": [[10.179, 0.0, 0.0], [0.0, 11.095, 0.0], [0.0, 0.0, 21.0]], "atoms": ["Si1 0.00 0.00 0.00", "F2 2.88 -1.63 -0.96", "C3 -0.06 -1.81 0.48", "Si4 -0.04 0.37 -2.34", "Si5 2.50 -2.24 -2.41", "H -0.89 -2.33 0.00", "H -0.21 -1.89 1.57", "H 0.86 -2.33 0.24", "C 1.48 0.87 0.75", "H 2.41 0.46 0.37", "H 1.45 1.94 0.52", "H 1.47 0.75 1.84", "C -1.59 0.83 0.56", "H -1.62 1.89 0.28", "H -1.68 0.78 1.65", "H -2.47 0.35 0.13", "Ni 0.80 -3.72 -2.53", "Ni -1.73 1.91 -2.50", "Ni 0.93 -1.22 -3.86", "Ni -1.62 -0.61 -3.86", "Ni 3.36 -4.47 -2.65", "Ni 3.44 -0.59 -3.95", "Si 4.36 -2.81 -3.93", "Ni 0.81 2.67 -2.62", "Si 1.77 0.99 -3.92", "Si -2.60 -2.27 -2.52", "Si 1.78 -4.70 -4.22", "Si -0.76 2.85 -4.21", "Si 2.52 -1.73 -5.72", "Ni 3.31 1.90 -2.56", "Si -0.01 -0.10 -5.69", "Si 5.02 0.50 -2.58", "Ni -1.71 -4.46 -2.63", "Si -0.69 -2.83 -3.96"]}, "run_times": ["the ground state of a slab in VASP, in PBEsol and then RPBE and then r²SCAN (94 atoms): 1,141 s on 16 vCPUs (AMD EPYC).", "a core hole of a slab in VASP, in PBEsol and then RPBE and then r²SCAN, 5 runs (94 atoms): 991 to 2,215 s each on 16 vCPUs (AMD EPYC, Intel Xeon)."]}